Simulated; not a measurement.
{"formula": "ZnAl2Se4", "space_group": "Fd-3m", "property": "surface energy and band edges", "of": {"face": "(1 0 0)", "terminations": ["half a plane of Zn, with 2 Se at 1.23 Å beneath it as cut", "half a plane of Zn, with 2 Se at 1.23 Å beneath it as cut"]}, "method": {"name": "r²SCAN on a slab, with HSE06 for the band edges that are marked so", "program": "dft", "known_error": "In our tests on ten faces, ionisation energies were on average 0.4 eV off in HSE06 and 0.8 in r²SCAN, and up to 1.1 and 1.7 too low (MgO), and seven faces' affinities 0.3 and 0.4 eV off on average, and up to 0.9 and 1.2; the surface energy is untested."}, "notes": ["The band edges are the crystal's own, and leave out the face's states in the gap, which either side may hold.", "The cut leaves half of one plane on each side, and a face that ends in a whole plane can have very different values.", "The cut breaks 7.1 Al–Se (2.56 Å) and 3.6 Zn–Se (2.46 Å) bonds per nm², for the two new faces together.", "The slab's two sides end in the same planes, but their atoms may lie differently, so its energy and stress are their means, and any pair of numbers has one for each.", "The slab is bare and stoichiometric. A learned potential (PET-OMat) chose its cut and starting positions, from which r²SCAN relaxed it, with its middle held. A reconstruction may have been missed.", "The remaining notes are on the crystal's structure and ground state.", "A real form can lie above another if it is made at high pressure or temperature. DFT can also misrank two forms, as r²SCAN puts rutile above anatase, and hcp Co above bcc.", "The gap in r²SCAN is typically 20 to 30% too narrow, by our tests."], "caution": "Some of these results are doubtful; see the notes after them.", "structure": {"origin_choice": 2, "cell": {"a": 10.592}, "sites": [["Zn", "8a", 0.125, 0.125, 0.125], ["Al", "16d", 0.5, 0.5, 0.5], ["Se", "32e", 0.259, 0.259, 0.259]], "relaxed_in": "r²SCAN", "starting_structure": "a calculated one from the Materials Project", "slab": {"atoms": 84, "thickness_A": 15.9, "surface_cell": {"a": 7.49, "b": 14.98, "gamma": 90.0}}}, "values": {"mean_surface_energy_J_per_m2": 0.48, "ionisation_energy_eV": [6.16, 6.12], "electron_affinity_eV": [4.03, 4.0], "ionisation_energy_hse06_eV": [6.44, 6.4], "electron_affinity_hse06_eV": [3.94, 3.9], "filled_surface_states_above_valence_top_eV": 0.65, "empty_surface_states_below_conduction_bottom_eV": 0.3, "mean_tensile_surface_stress_averaged_over_directions_N_per_m": 0.6, "outer_atoms_move_out_from_slab_middle_A": [{"Zn": -1.22}, {"Zn": -1.21}]}, "ground_state": {"method": "r²SCAN", "program": "dft", "energy_above_hull_meV_per_atom": 42, "magnetic_order": "none"}, "notes_on_the_results": {"notes": ["Relaxing moves Zn atoms by up to 1.2 Å, so the values are of a face that has rearranged, and may no longer end as it was cut.", "The surface energy isn't converged with thickness: a thinner slab gives 0.53 J/m².", "The surface stress isn't converged with thickness: a thinner slab gives 0.9 N/m.", "The remaining notes are on the crystal's structure and ground state.", "The crystal lies 42 meV per atom above another structure of this formula, a measured one (COD 1537366) in space group I-4."]}, "run_times": {"this_property": ["The learned potential PET-OMat, first guess at the structure, which DFT may not use (14 atoms): 11 s on 4 vCPUs (AMD EPYC).", "The learned potential PET-OMat, screening and relaxations of candidate slabs, 3 runs (at most 128 atoms): from 1.7 min (1 face) to 6.1 min (8 faces) on 16 vCPUs (AMD EPYC), summing to 11 min.", "r²SCAN relaxation in a fixed cell, 6 runs (6 k-points, cell with vacuum): from 35 s (42 atoms, 5 steps) to 2.1 min (84 atoms, 8 steps) on 16 vCPUs (AMD EPYC), summing to 6.5 min.", "r²SCAN single point, 11 runs: from 32 s (70 atoms, 6 k-points, cell with vacuum) to 6.7 min (84 atoms, 32 k-points, cell with vacuum) on 16 vCPUs (AMD EPYC), summing to 17 min.", "r²SCAN single point, 7 runs: from 14 s (14 atoms, 42 k-points) to 54 s (42 atoms, 6 k-points, cell with vacuum) on 4 vCPUs (AMD EPYC), summing to 4.3 min.", "r²SCAN single point with band energies, 3 runs (6 k-points, bands at 14 k-points, cell with vacuum): from 86 s (70 atoms) to 3.2 min (84 atoms) on 16 vCPUs (AMD EPYC), summing to 7.5 min.", "r²SCAN single point with band energies (14 atoms, 3×3×3 k-mesh, bands at 1 k-point): 7 s on 4 vCPUs (AMD EPYC).", "HSE06 single point with band energies (14 atoms, 3×3×3 k-mesh, bands at 1 k-point): 20 s on 16 vCPUs (AMD EPYC).", "HSE06 single point, 3 runs (cell with vacuum): from 78 s (42 atoms, 4 k-points) to 97 s (56 atoms, 2 k-points) on 16 vCPUs (AMD EPYC), summing to 4.2 min.", "Together these used 13 vCPU-hours.", "These runs were for 4 cuts of its faces together."]}}